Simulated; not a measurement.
{"formula": "Mn3FeS4", "space_group": "P-43m", "property": "band gap", "method": {"name": "HSE06, without phonons or spin–orbit coupling", "program": "dft", "known_error": "In our tests on 44 magnetic insulators of 3d metals, HSE06 missed the measured gap, mostly an edge of absorption, by 0.7 eV on average, and was usually too wide."}, "notes": ["The least direct gap is taken within one spin.", "HSE06 can open a false gap in a magnetic chalcogenide, pnictide or intermetallic compound of V, Cr, Fe, Co or Ni that is really a metal, or make a real gap far too wide: in one of our tests three times the measured one.", "The remaining notes are on the crystal's structure and ground state.", "r²SCAN's large moments can open a gap in a chalcogenide or pnictide of Fe, Co or Ni that is really a metal, as FeSe is, though a real gap may also be over twice as wide.", "r²SCAN can choose the wrong magnetic order, or give one to a crystal that really has none."], "caution": "The crystal's structure or ground state is in some doubt; see the notes after the results.", "values": {"band_gap_eV": 2.01, "gap_type": "indirect", "valence_top_at": "M", "conduction_bottom_at": "Γ", "least_direct_gap_eV": 2.48, "least_direct_gap_at": "Γ"}, "structure": {"cell": {"a": 5.613}, "sites": [["Mn", "3c", 0, 0.5, 0.5], ["Fe", "1b", 0.5, 0.5, 0.5], ["S", "4e", 0.2606, 0.2606, 0.2606]], "relaxed_in": "r²SCAN", "starting_structure": "a calculated one from the Open Quantum Materials Database"}, "ground_state": {"method": "r²SCAN", "program": "dft", "energy_above_hull_meV_per_atom": 91, "band_gap_eV": 0.36, "magnetic_order": "ferrimagnetic"}, "notes_on_the_results": {"notes": ["Both edges belong to the majority spin.", "The remaining notes are on the crystal's structure and ground state.", "In its magnetic order, a distortion strains the crystal by up to 1.4% and shifts atoms by up to 0.02 Å, which is averaged out in the structure that is given."]}, "run_times": {"this_property": ["HSE06 single point with band energies (8 atoms, 36 k-points, bands at 4 k-points, spin-polarised): 25 s on 16 vCPUs (AMD EPYC)."]}}